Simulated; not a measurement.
{"formula": "MnFe2O4", "space_group": "Fd-3m", "property": "the thermal expansion, the Grüneisen parameter, and the volume and bulk modulus when warm", "method": {"name": "quasi-harmonic phonons, starting from the crystal as relaxed in r²SCAN+U (U = 1.7 eV on Mn and 2.5 eV on Fe)", "program": "The DFT code; the learned potential PET-OMat", "settings": {"functional": "r2SCAN+U", "axes": false}, "run_in": "r²SCAN+U", "by_quantity": ["bulk modulus: r²SCAN+U, Reuss's bound at 300 K", "Grüneisen parameter, linear thermal expansion: r²SCAN+U, quasi-harmonic to first order, at 300 K", "heat capacity: r²SCAN+U, quasi-harmonic to first order, at constant pressure, with the electrons' part, if any, at 300 K", "mean linear thermal expansion: r²SCAN+U, quasi-harmonic to first order"], "in_general": "Phonons at a few wavevectors are calculated with the crystal pulled and pushed, after relaxing it in the chosen functional. Grüneisen's relation gives the expansion, at the volume of 0 K. Further anharmonicity and magnetic disorder are left out. For 50 simple crystals at 300 K, PBEsol and r²SCAN were typically 5–10% off measurement, and one time in ten a quarter off (Adachi, 2009; Corruccini and Gniewek, 1961; others). The DFT code gives the forces and stresses. Our own scripts take the compliance and the phonons by finite differences, and sum over the modes. Learned potentials, on structures that they relaxed, usually guide the choice of wavevectors and swelling.", "caveats": ["Learned potentials only chose its wavevectors and screened its stability.", "This first-order formula was chosen here over the full quasi-harmonic one because it matched measured expansions better, and this crystal may have been among those compared.", "It is calculated as a normal spinel, with all the Mn on the tetrahedral sites. Real samples are partly inverted."]}, "values": {"mean_linear_thermal_expansion_at_300_K_by_r²SCAN+U_in_10⁻⁶/K": 6.4, "mean_linear_thermal_expansion_from_300_to_1000_K_by_r²SCAN+U_in_10⁻⁶/K": 7.8, "mean_Grüneisen_parameter_at_300_K_by_r²SCAN+U": 1.1, "thermal_pressure_coefficient_at_300_K_by_r²SCAN+U_in_MPa/K": 3.21, "Reuss_bulk_modulus_at_300_K_by_r²SCAN+U_in_GPa": "166.5 (and 172.3 at 0 K without vibrations)", "heat_capacity_at_constant_pressure_at_300_K_by_r²SCAN+U_in_J/(K·mol_of_atoms)": 19.8, "volume_at_300_K_with_vibrations_by_r²SCAN+U_in_Å³_per_atom": "11.2 (and 11.09 without them)", "mean_linear_thermal_expansion_at_300_K_in_the_full_quasi-harmonic_approximation_by_r²SCAN+U_in_10⁻⁶/K": 6.5, "share_of_the_positive_part_of_the_expansion_at_300_K_that_modes_with_a_negative_Grüneisen_parameter_cancel_by_r²SCAN+U_in_%": 6}, "structure": {"origin_choice": 2, "cell": {"a": 8.532}, "sites": [["Mn", "8a", 0.125, 0.125, 0.125], ["Fe", "16d", 0.5, 0.5, 0.5], ["O", "32e", 0.2613, 0.2613, 0.2613]], "relaxed_in": "r²SCAN+U (U = 1.7 eV on Mn and 2.5 eV on Fe)", "starting_structure": "a measured one from the Crystallography Open Database"}, "notes_on_the_results": {"notes": ["Thermal expansion, quasi-harmonic to first order, in the DFT code with r²SCAN+U. The phonons are frozen waves at 2 special wavevectors, in supercells of up to 28 atoms, with the crystal pulled and pushed by up to 0.8%. As a check, a set that samples the zone more coarsely (one special wavevector, in a supercell of 28 atoms) gives a mean coefficient of 6.4 × 10⁻⁶/K and a mean Grüneisen parameter of 1.10. Both sets were chosen by the learned potential PET-OMat, which gives 6.2 × 10⁻⁶/K for the mean coefficient, on a structure that the potential relaxed and DFT didn't.", "At 300 K the mean linear coefficient is 6.4 × 10⁻⁶/K. The mean coefficient is 1.5 at 100 K, 4.7 at 200 K, 7.2 at 400 K, 7.6 at 500 K, 8.0 at 700 K, 8.3 at 1000 K and 8.4 at 1300 K, and averages 7.8 from 300 to 1000 K. The modes and the stiffness are kept as at 0 K, so a real crystal's coefficient usually rises further when hot.", "At 300 K the coefficient is the mean Grüneisen parameter, 1.10, times the heat capacity, 2.92 J/(K cm³), over three times the bulk modulus, 168.1 GPa by Reuss's bound, all at the volume that zero-point motion gives at 0 K. The first two multiply to the thermal pressure coefficient, by which the pressure rises at fixed volume: 3.21 MPa/K. The full quasi-harmonic approximation, which lets the crystal soften as it swells and here, as a simplification, takes each frequency as a straight line in the strain, gives 6.5 × 10⁻⁶/K, and in insulators tends to overshoot.", "The lowest third of the modes, at 174 cm⁻¹ on average and with 54% of their kinetic energy on Fe, have a Grüneisen parameter of 0.58, and add 1.3 × 10⁻⁶/K to the mean coefficient. For the middle third (334 cm⁻¹, 68% on O) those are 1.47 and 2.9, and for the highest (519 cm⁻¹, 92% on O) 1.41 and 2.1. In the coarser set of wavevectors the parameters differ from these by up to 0.02, and the frequencies by up to 2%. Modes with a negative Grüneisen parameter cancel 6% of what the rest adds. In the coarser set that share is 6%.", "Zero-point motion changes the static crystal's volume by +0.71%, and warming to 300 K by a further +0.28%, which makes 11.20 Å³ per atom. That takes the bulk modulus from the static crystal's 172.3 GPa to 166.5. The heat capacity at 300 K is 19.6 J/(K·mol of atoms) at constant volume, and 19.8 at constant pressure.", "The calculated modes' frequencies follow, in cm⁻¹ at the volume of 0 K, with each one's Grüneisen parameter under an even pressure in brackets. At L, which stands for 50.0% of the zone: 2 × 88 (−0.67), 124 (−0.79), 2 × 126 (0.36), 2 × 166 (0.88), 171 (0.73), 2 × 199 (1.15), 206 (1.17), 235 (1.38), 2 × 246 (1.08), 269 (0.81), 2 × 300 (1.81), 2 × 317 (1.62), 2 × 321 (1.49), 326 (2.02), 334 (1.42), 2 × 358 (1.44), 373 (0.94), 2 × 382 (1.33), 2 × 440 (1.14), 445 (1.51), 2 × 469 (1.66), 514 (1.34), 2 × 514 (1.90), 2 × 543 (1.31), 565 (1.23), 581 (1.22), 608 (1.33), 628 (1.27). At X, which stands for 50.0% of the zone: 2 × 112 (−1.01), 2 × 124 (−0.28), 2 × 174 (1.10), 2 × 177 (1.11), 2 × 182 (1.07), 2 × 228 (1.48), 2 × 241 (0.82), 2 × 278 (1.34), 2 × 315 (2.09), 2 × 317 (1.49), 2 × 327 (0.88), 2 × 354 (1.52), 2 × 357 (1.73), 2 × 405 (1.22), 2 × 419 (1.21), 2 × 495 (1.53), 2 × 498 (1.06), 2 × 508 (1.98), 2 × 532 (1.31), 2 × 557 (1.36), 2 × 617 (1.34).", "In DFT the crystal is stable at the wavevectors that were calculated, near the volume that zero-point motion gives it, and hasn't been tested elsewhere. It is stable throughout the zone in the learned potential PET-OMat, on a structure that the potential relaxed and DFT didn't. Left out are defects, melting and other changes of phase, and any anharmonicity beyond the modes' shift with strain. The spins keep their order at 0 K, so what its loss does to the volume, which makes Invar and other magnets shrink, is left out too."]}, "run_times": {"this_calculation": ["The learned potential PET-OMat, relaxation, and quasi-harmonic phonons in supercells (14-atom unit cell): 61 s on 4 vCPUs (AMD EPYC).", "r²SCAN+U single point, 8 runs (14 atoms, 5×5×5 k-mesh, spin-polarised): 15 to 23 s each on 4 vCPUs (Intel Xeon), summing to 2.4 min.", "r²SCAN+U single point, 20 runs (28 atoms, spin-polarised): from 98 s (72 k-points) to 4.7 min (75 k-points) on 16 vCPUs (Intel Xeon), summing to 59 min.", "Together these used 16 vCPU-hours."]}}